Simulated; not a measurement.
{"formula": "ScMn2Al4", "space_group": "I4/mmm", "property": "altermagnetism and spin splitting", "method": {"name": "r²SCAN", "program": "dft", "known_error": "Its classing of a given order agreed with a second analysis for all 137 antiferromagnets in our tests, so it is as sure as the calculated order and structure."}, "notes": ["These values belong to the calculated collinear order, which may well not be the real one, and another order would have others.", "The remaining notes are on the crystal's structure and ground state.", "r²SCAN can give a metal moments that are too large, or that the real one lacks, and can choose the wrong order."], "caution": "The crystal's structure or ground state is in some doubt; see the notes after the results.", "values": {"is_altermagnet": false, "largest_spin_moment_within_a_sphere_μB": 2.99}, "structure": {"cell": {"a": 6.534, "c": 5.134}, "sites": [["Sc", "2a", 0, 0, 0], ["Mn", "4d", 0, 0.5, 0.25], ["Al", "8h", 0.3022, 0.3022, 0]], "relaxed_in": "r²SCAN", "starting_structure": "a calculated one from the Alexandria database"}, "ground_state": {"method": "r²SCAN", "program": "dft", "energy_above_hull_meV_per_atom": 57, "magnetic_order": "antiferromagnetic"}, "notes_on_the_results": {"notes": ["In the calculated order, spins are parallel out to 2.57 Å, and opposed in half of the Mn–Mn pairs at 4.62 Å and in none at 5.13 Å. The real crystal's pattern can be another.", "It isn't an altermagnet, since a translation takes one spin's atoms to the other's, which makes the two spins' bands the same at every k-point. None of the orders that were searched is one.", "The remaining notes are on the crystal's structure and ground state.", "The crystal's relaxation began in space group Immm with 7 atoms in the primitive cell, and ended within 0.03 Å of the higher symmetry of space group I4/mmm.", "In its magnetic order, a distortion strains the crystal by up to 0.4% and shifts atoms by up to 0.01 Å, which is averaged out in the structure that is given."]}}